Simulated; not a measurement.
{"title": "Selective deposition: binding and first reactions of BCl₃ [boron trichloride] on Si₀.₅Ge₀.₅(100)-(2×1), with one H on each dimer atom", "notation": "A star marks what is bound to the surface.", "series": [{"series": "Selective deposition: BCl₃ [boron trichloride] on each surface", "what_changes": "the surface"}, {"series": "Selective deposition: each precursor on Si₀.₅Ge₀.₅(100)-(2×1), with one H on each dimer atom", "what_changes": "the precursor"}], "method": {"slab": "The slab was cut from the bulk crystal, with 7 atomic layers and an H-capped back. The lowest 2 layers and their H are held. For this record DFT relaxed all but the 32 held atoms of the slab's 80 (Ge₂₈Si₂₈H₂₄), in a periodic cell of 11.07 by 11.07 Å at 90° (1.22 nm²) that is 27.5 Å high.", "dft": "Plane-wave PAW DFT, with a cutoff of 510 eV (around which the plane waves fade out), a 2×2 mesh of k-points shifted from Γ by 0.5 and 0.5 of a step, Gaussian smearing of 0.01 eV and a dipole correction. Each gas is one molecule in a box, at the same cutoff. Structures were converged on r²SCAN+rVV10's own forces, to 0.03 eV/Å unless a doubt says otherwise, by our optimiser, in which a learned potential only chooses the next point. Each energy is then a single point with a search for lower electronic states, magnetic ones included. The values in HSE06-D3(BJ), optB88-vdW, rev-vdW-DF2 and ωB97M-V are such single points on r²SCAN+rVV10's structures, and not those methods' own minima or saddles.", "search_for_poses": "Poses of the whole molecule were proposed by the learned potential PET-MAD-S 1.6.0 and another learned potential, from 208 starts and by brief heating. DFT relaxed 6 of the lowest. The bound state is the lowest that stayed whole, of those and of the reactions' own starts, and a lower one may exist.", "search_for_reactions": "The sorts of reaction were chosen by rule, from the molecule's groups and the face's sites. Each was searched with the potential PET-MAD (PET-MAD-S 1.6, learned from r²SCAN without spin), with D3(BJ) added, from many docked starts at a few sites of each kind and from the lowest poses, by climbing from half-made bonds and by driving them. A second search with a learned potential proposed further paths. DFT followed the likeliest paths of the likeliest sorts, going by their tops and by how firmly their products are held. A product is its own path's, and a lower one may lie at another site. A saddle has a negative curvature in DFT, and was followed down on both sides. No barrier was searched for between the gas, the bound state and a path's own start. A lower path, or another reaction altogether, may exist.", "warnings": "The optimiser's points go through the program's interface for dynamics, which can warn of a trajectory's energy whenever the search jumps to an unrelated structure. A real change of electronic state at a given structure shows against its single point, and is then listed as a doubt.", "states": "All of these are r²SCAN+rVV10's, unless a key names another method. An atom's number is its place in the cell, and a bonded neighbour is any atom within about 1.3 times the sum of the covalent radii, which at a saddle can be a mere contact. Energies count from the surface before the step, with any arriving gas far away. An imaginary wavenumber is from DFT's curvature along a direction that the optimiser's model gave, so its size is a lower limit. Bader's charges are left out where their basins were doubtful, and on a slab with covalent bonds between like atoms, where their signs can mislead. Löwdin's are on another scale, and are too positive by the electrons that their orbitals miss, as their mean shows. A slab's gap and edges are those of the whole thin slab at its k-points, surface states and underside included, so they aren't the material's own. Those points omit Γ, so they can overstate even the slab's gap, and serve only to compare states. Where a molecule has no bound empty level, its LUMO is a state of its box. The dipole is the whole cell's, and is positive where its positive end is on top. Lists of vibrations hold the other atoms still, and so can give a smaller imaginary one. Positions are those of the molecule and the atoms that hold it, with the vacuum along +z."}, "known_errors": ["This method's transition states missed our check against measurements: r²SCAN+rVV10 put 18 of 19, mostly of small molecules on silicon and metals, lower against the gas than experiments do, and was off by 0.38 eV on average (76% of their mean size, or 3.7 decades in a rate at 250 °C), and rev-vdW-DF2 by 0.30 eV (59%). A second check judged r²SCAN+rVV10's mean errors by pass marks that we fixed beforehand. Its measurements are mostly of small molecules, and its desorptions mostly of weakly bound ones, near 200 K. The 55 free-energy barriers to desorption from metals were 22% off, mostly too high, which passes, but is no better than guessing one value for all (rev-vdW-DF2 was 30% off, mostly too low, and misses). Without Au and Ag r²SCAN+rVV10's error is 32%, which would miss. The 31 on bare oxides and graphite were 18% off, which passes (rev-vdW-DF2 was 29% off, and misses). The 20 prefactors of desorption were 1.5 decades off, mostly too high, which only just passes, but is no better than guessing one value for all. The 16 free-energy barriers to a first reaction on metals were 26% off, mostly too low, which misses (rev-vdW-DF2 was 26% off, mostly too low, and misses). The 14 free-energy barriers to a layer's decomposition on metals were 51% off, mostly too high, which misses, and is no better than guessing one value for all (rev-vdW-DF2 was 50% off, and misses). The worst was four times too high, in a perfect layer that left its fragments no free site, and 3 more layers gave no value. The 10 chances that a precursor reacts at a collision were 4.2 decades off, too high in 8, which misses, and is no better than guessing one value for all (rev-vdW-DF2 was 4.0 decades off, too high in 8, and misses). About half of those references are our estimates from the dose that saturates a face, whereas the calculation is for its best site. The 12 chances that H₂ or CH₄ reacts at a collision with a metal were 1.6 decades off, too high in 12, which passes (rev-vdW-DF2 was 1.0 decades off, too high in 10, and passes). The 43 full layers' densities were 27% off, which misses. On metals the outcome was right for 42 of 43 molecules that react on heating, and 18 of 27 that leave whole, which misses. Another 5 of its slowest cases hadn't ended. No rate was checked for a precursor of Mo, Ru or Hf, on a native oxide, or for any precursor on a layer.", "In r²SCAN+rVV10, 39 bound states moved by 0.02 eV on average (1% of the binding), and by 0.2 eV at most. The tops of 34 fastest reactions moved by 0.11 eV (11% of the barrier): four were lower by 0.1 to 0.5 eV, and three were higher, the worst by 0.8 and 1.2 eV. Once a slower reaction's top fell by 0.5 eV, which made it the fastest. Both searches share their potentials and their rules for sites, so they can miss the same path.", "Outside the rates, energies are electronic ones, extrapolated to no smearing, with no zero-point, thermal or entropy terms and no spin–orbit coupling. They hold for this slab and coverage, and the slab's size wasn't varied for this case.", "The face is one ideal slab, without steps, defects or impurities other than any that its description names, and it carries one such molecule in each cell.", "These are calculated steps on ideal slabs, and no forecast of whether or where a film grows, even where the methods agree. A rule that we built on such steps called 22 of 50 published cases of selective deposition rightly (44%), where always saying “no selectivity” gets 25.", "Our H-terminated SiGe(100) is taken to keep all its H, but a dimer's loss of H₂ costs only 1.7 eV on average in r²SCAN+rVV10. So a hot face has some bare dimers, whose reactions are left out, and can outweigh those that are given."], "doubts": ["The alloy is one random arrangement, with each layer half Ge and every dimer Si–Ge, whereas Ge gathers at a real face."], "binding": {"value": {"quantity": "adsorption energy, which is negative where it binds. With its sign turned it's the barrier to desorption, if none lies in the way of adsorption", "eV": {"r²SCAN+rVV10": -0.29, "HSE06-D3(BJ)": -0.39, "optB88-vdW": -0.38, "rev-vdW-DF2": -0.27, "ωB97M-V": -0.36}, "agreement": "The slab's 5 methods with dispersion agree on the sign, and span 0.12 eV, or 41% of r²SCAN+rVV10's value."}, "relaxed_poses_above_the_lowest_in_r²SCAN+rVV10_eV": "0.00, 0.00, 0.01, 0.01, 0.04, 0.05. These are the relaxations' own energies, before any search for a lower magnetic state.", "held_by": "no bond or hydrogen bond, going by distances", "shortest_distances_Å": {"its B to the face's H": 2.58}, "states": {"the surface alone": {"bonded_neighbours_Å": {"H73": "Si49 1.49"}, "loewdin_charges_e": {"H73": -0.04, "mean of all atoms": 0.03}, "gap_eV": {"r²SCAN+rVV10": 1.68, "HSE06-D3(BJ)": 2.07}, "band_edges_from_the_vacuum_eV": {"r²SCAN+rVV10": {"highest_filled": -5.06, "lowest_empty": -3.38}, "HSE06-D3(BJ)": {"highest_filled": -5.27, "lowest_empty": -3.2}}, "dipole_e_Å": 0.01}, "the free molecule": {"bonded_neighbours_Å": {"B81": "Cl82 1.74, Cl83 1.74, Cl84 1.74", "Cl82": "B81 1.74", "Cl83": "B81 1.74"}, "loewdin_charges_e": {"B81": 0.2, "Cl82": 0.01, "Cl83": 0.01, "mean of all atoms": 0.06}, "homo_lumo_gap_eV": {"r²SCAN+rVV10": 5.6, "HSE06-D3(BJ)": 6.52}}, "the bound molecule": {"bonded_neighbours_Å": {"H73": "Si49 1.49", "B81": "Cl83 1.74, Cl84 1.74, Cl82 1.74", "Cl82": "B81 1.74", "Cl83": "B81 1.74"}, "loewdin_charges_e": {"H73": -0.07, "B81": 0.18, "Cl82": 0.02, "Cl83": 0.02, "mean of all atoms": 0.03}, "gap_eV": {"r²SCAN+rVV10": 1.67, "HSE06-D3(BJ)": 2.06}, "dipole_e_Å": 0.02}}, "vibrations": {"method": "r²SCAN+rVV10, harmonic, with imaginary wavenumbers written as negative", "moving_atoms": "BCl3", "zero_point_energy_less_the_reactants_eV": 0.01, "wavenumbers_per_cm": [946, 936, 466, 430, 255, 254, 55, 45, 41, 35, 26, 12]}, "positions_Å": "Si49 6.08 5.08 15.09; H73 5.77 5.53 16.48; B81 4.12 5.26 18.44; Cl82 2.70 5.47 17.44; Cl83 4.86 6.64 19.20; Cl84 4.76 3.66 18.72"}, "reactions": [{"sort": "a swap of its Cl for the hydrogen of the face's Ge–H", "equation": "Ge–H* + BCl₃ → Ge–Cl* + BHCl₂", "reacting_bonds": {"where_the_path's_search_began": "at a GeH bonded to two Ge and one Si", "bonds_to_form": ["Ge52–Cl82", "B81–H76"], "bonds_to_break": ["Ge52–H76"], "bonds_free_to_break_or_stay": ["B81–Cl82"]}, "outcome": "One saddle was found on the path.", "values": [{"quantity": "barrier, from the bound molecule to the highest saddle", "eV": {"r²SCAN+rVV10": 0.5, "HSE06-D3(BJ)": 0.44, "optB88-vdW": 0.37, "rev-vdW-DF2": 0.38, "ωB97M-V": 0.6}, "agreement": "The slab's 5 methods with dispersion span 0.23 eV, or 46% of r²SCAN+rVV10's value."}, {"quantity": "energy of the highest saddle, from the reactants apart", "eV": {"r²SCAN+rVV10": 0.21, "HSE06-D3(BJ)": 0.05, "optB88-vdW": -0.01, "rev-vdW-DF2": 0.11, "ωB97M-V": 0.24}, "agreement": "The slab's 5 methods with dispersion lie on both sides of zero, and span 0.25 eV, or 119% of r²SCAN+rVV10's value."}, {"quantity": "reaction energy with all the products on the surface, from the reactants apart", "eV": {"r²SCAN+rVV10": -0.33, "HSE06-D3(BJ)": -0.49, "optB88-vdW": -0.49, "rev-vdW-DF2": -0.35, "ωB97M-V": -0.43}, "agreement": "The slab's 5 methods with dispersion agree on the sign, and span 0.16 eV, or 48% of r²SCAN+rVV10's value."}, {"quantity": "reaction energy with the by-product in the gas, from the reactants apart", "eV": {"r²SCAN+rVV10": -0.06, "HSE06-D3(BJ)": -0.12, "optB88-vdW": -0.17, "rev-vdW-DF2": -0.1, "ωB97M-V": -0.08}, "agreement": "The slab's 5 methods with dispersion agree on the sign, and span 0.11 eV, about a value near zero."}, {"quantity": "desorption energy of the by-product, which includes the surface's relaxation afterwards, with no barrier searched for", "eV": {"r²SCAN+rVV10": 0.27, "HSE06-D3(BJ)": 0.36, "optB88-vdW": 0.32, "rev-vdW-DF2": 0.25, "ωB97M-V": 0.35}, "agreement": "The slab's 5 methods with dispersion agree on the sign, and span 0.11 eV, or 41% of r²SCAN+rVV10's value."}], "states": [{"state": "the path's start", "is": "a minimum", "energy_eV": -0.24, "lengths_Å": {"Ge52–Cl82": 3.54, "B81–H76": 1.45, "Ge52–H76": 1.63, "B81–Cl82": 1.8}, "bonded_neighbours_Å": {"Ge52": "H76 1.63, Ge44 2.43, Ge45 2.44, Si49 2.45", "H76": "B81 1.45, Ge52 1.63", "B81": "H76 1.45, Cl84 1.79, Cl82 1.80, Cl83 1.80", "Cl82": "B81 1.80"}, "loewdin_charges_e": {"Ge52": 0.22, "H76": -0.01, "B81": 0.11, "Cl82": -0.09, "mean of all atoms": 0.03}, "gap_eV": {"r²SCAN+rVV10": 1.62, "HSE06-D3(BJ)": 2.02}, "dipole_e_Å": -0.48}, {"state": "the saddle", "is": "a saddle", "energy_eV": 0.21, "lengths_Å": {"Ge52–Cl82": 2.75, "B81–H76": 1.25, "Ge52–H76": 1.92, "B81–Cl82": 1.9}, "angles_deg": {"H76–Ge52–Cl82": 62, "B81–Cl82–Ge52": 71, "Ge52–H76–B81": 121, "Cl82–B81–H76": 104}, "imaginary_wavenumber_per_cm": 148, "bonded_neighbours_Å": {"Ge52": "H76 1.92, Ge44 2.42, Ge45 2.45, Si49 2.49, Cl82 2.75", "H76": "B81 1.25, Ge52 1.92", "B81": "H76 1.25, Cl84 1.80, Cl83 1.83, Cl82 1.90", "Cl82": "B81 1.90, Ge52 2.75"}, "loewdin_charges_e": {"Ge52": 0.31, "H76": 0.01, "B81": 0.03, "Cl82": -0.11, "mean of all atoms": 0.03}, "gap_eV": {"r²SCAN+rVV10": 1.44, "HSE06-D3(BJ)": 1.85}, "dipole_e_Å": -0.55}, {"state": "the path's end", "is": "a minimum", "energy_eV": -0.33, "lengths_Å": {"Ge52–Cl82": 2.29, "B81–H76": 1.2, "Ge52–H76": 3.03, "B81–Cl82": 2.12}, "bonded_neighbours_Å": {"Ge52": "Cl82 2.29, Si49 2.44, Ge44 2.44, Ge45 2.45", "H76": "B81 1.20", "B81": "H76 1.20, Cl84 1.79, Cl83 1.82, Cl82 2.12", "Cl82": "B81 2.12, Ge52 2.29"}, "loewdin_charges_e": {"Ge52": 0.25, "H76": 0.01, "B81": 0.0, "Cl82": -0.03, "mean of all atoms": 0.03}, "gap_eV": {"r²SCAN+rVV10": 1.65, "HSE06-D3(BJ)": 2.04}, "dipole_e_Å": -0.45}, {"state": "the surface after the step", "is": "a minimum", "lengths_Å": {"Ge52–Cl82": 2.19}, "bonded_neighbours_Å": {"Ge52": "Cl82 2.19, Ge44 2.44, Ge45 2.45, Si49 2.46", "Cl82": "Ge52 2.19"}, "loewdin_charges_e": {"Ge52": 0.29, "Cl82": -0.27, "mean of all atoms": 0.03}, "gap_eV": {"r²SCAN+rVV10": 1.66, "HSE06-D3(BJ)": 2.05}, "band_edges_from_the_vacuum_eV": {"r²SCAN+rVV10": {"highest_filled": -5.39, "lowest_empty": -3.73}, "HSE06-D3(BJ)": {"highest_filled": -5.61, "lowest_empty": -3.56}}, "dipole_e_Å": -0.22}, {"state": "the leaving gas", "is": "a molecule of BHCl₂", "lengths_Å": {"B81–H76": 1.18}, "bonded_neighbours_Å": {"H76": "B81 1.18", "B81": "H76 1.18, Cl83 1.74, Cl84 1.74"}, "loewdin_charges_e": {"H76": 0.07, "B81": 0.14, "mean of all atoms": 0.06}, "homo_lumo_gap_eV": {"r²SCAN+rVV10": 5.75, "HSE06-D3(BJ)": 6.67}}], "vibrations_at_its_top": {"method": "r²SCAN+rVV10, harmonic, with imaginary wavenumbers written as negative", "moving_atoms": "HBCl3Ge", "zero_point_energy_less_the_reactants_eV": 0.04, "wavenumbers_per_cm": [2099, 1131, 933, 764, 663, 550, 333, 226, 224, 216, 187, 156, 85, 75, 58, 44, 21, -144]}, "positions_Å": {"the saddle": "Ge44 6.79 1.37 13.91; Ge45 9.68 4.26 13.81; Si49 6.03 5.12 15.10; Ge52 7.74 3.32 14.98; H76 9.03 2.30 15.98; B81 8.79 1.91 17.15; Cl82 7.28 2.94 17.67; Cl83 8.37 0.14 17.04; Cl84 10.25 2.31 18.13", "the surface after the step": "Ge44 6.82 1.41 13.92; Ge45 9.66 4.25 13.84; Si49 6.05 5.10 15.11; Ge52 7.76 3.33 15.09; Cl82 8.34 2.85 17.15"}}, {"sort": "a swap of its Cl for the hydrogen of the face's Si–H", "equation": "Si–H* + BCl₃ → Si–Cl* + BHCl₂", "reacting_bonds": {"where_the_path's_search_began": "at a SiH bonded to three Ge", "bonds_to_form": ["Si53–Cl82", "B81–H77"], "bonds_to_break": ["Si53–H77"], "bonds_free_to_break_or_stay": ["B81–Cl82"]}, "outcome": "One saddle was found on the path.", "values": [{"quantity": "barrier, from the bound molecule to the highest saddle", "eV": {"r²SCAN+rVV10": 0.59, "HSE06-D3(BJ)": 0.53, "optB88-vdW": 0.55, "rev-vdW-DF2": 0.52, "ωB97M-V": 0.69}, "agreement": "The slab's 5 methods with dispersion span 0.17 eV, or 29% of r²SCAN+rVV10's value."}, {"quantity": "energy of the highest saddle, from the reactants apart", "eV": {"r²SCAN+rVV10": 0.3, "HSE06-D3(BJ)": 0.14, "optB88-vdW": 0.17, "rev-vdW-DF2": 0.25, "ωB97M-V": 0.33}, "agreement": "The slab's 5 methods with dispersion agree on the sign, and span 0.19 eV, or 63% of r²SCAN+rVV10's value."}, {"quantity": "reaction energy with all the products on the surface, from the reactants apart", "eV": {"r²SCAN+rVV10": -0.39, "HSE06-D3(BJ)": -0.52, "optB88-vdW": -0.49, "rev-vdW-DF2": -0.35, "ωB97M-V": -0.5}, "agreement": "The slab's 5 methods with dispersion agree on the sign, and span 0.17 eV, or 44% of r²SCAN+rVV10's value."}, {"quantity": "reaction energy with the by-product in the gas, from the reactants apart", "eV": {"r²SCAN+rVV10": -0.23, "HSE06-D3(BJ)": -0.29, "optB88-vdW": -0.28, "rev-vdW-DF2": -0.24, "ωB97M-V": -0.27}, "agreement": "The slab's 5 methods with dispersion agree on the sign, and span 0.06 eV, or 26% of r²SCAN+rVV10's value."}, {"quantity": "desorption energy of the by-product, which includes the surface's relaxation afterwards, with no barrier searched for", "eV": {"r²SCAN+rVV10": 0.16, "HSE06-D3(BJ)": 0.23, "optB88-vdW": 0.21, "rev-vdW-DF2": 0.12, "ωB97M-V": 0.22}, "agreement": "The slab's 5 methods with dispersion agree on the sign, and span 0.11 eV, or 69% of r²SCAN+rVV10's value."}], "states": [{"state": "the saddle", "is": "a saddle", "energy_eV": 0.3, "lengths_Å": {"Si53–Cl82": 2.65, "B81–H77": 1.28, "Si53–H77": 1.74, "B81–Cl82": 1.89}, "angles_deg": {"H77–Si53–Cl82": 66, "B81–Cl82–Si53": 69, "Si53–H77–B81": 122, "Cl82–B81–H77": 102}, "imaginary_wavenumber_per_cm": 145, "bonded_neighbours_Å": {"Si53": "H77 1.74, Ge46 2.37, Ge45 2.40, Ge50 2.48, Cl82 2.65", "H77": "B81 1.28, Si53 1.74", "B81": "H77 1.28, Cl83 1.80, Cl84 1.81, Cl82 1.89", "Cl82": "B81 1.89, Si53 2.65"}, "loewdin_charges_e": {"Si53": 0.42, "H77": 0.01, "B81": 0.04, "Cl82": -0.08, "mean of all atoms": 0.03}, "gap_eV": {"r²SCAN+rVV10": 1.5, "HSE06-D3(BJ)": 1.92}, "dipole_e_Å": -0.37}, {"state": "the path's end", "is": "a minimum", "energy_eV": -0.39, "lengths_Å": {"Si53–Cl82": 2.1, "B81–H77": 1.19, "Si53–H77": 3.12, "B81–Cl82": 2.74}, "bonded_neighbours_Å": {"Si53": "Cl82 2.10, Ge46 2.40, Ge45 2.40, Ge50 2.43", "H77": "B81 1.19", "B81": "H77 1.19, Cl83 1.75, Cl84 1.76", "Cl82": "Si53 2.10"}, "loewdin_charges_e": {"Si53": 0.41, "H77": 0.03, "B81": 0.07, "Cl82": -0.18, "mean of all atoms": 0.03}, "gap_eV": {"r²SCAN+rVV10": 1.66, "HSE06-D3(BJ)": 2.06}, "dipole_e_Å": -0.25}, {"state": "the surface after the step", "is": "a minimum", "lengths_Å": {"Si53–Cl82": 2.08}, "bonded_neighbours_Å": {"Si53": "Cl82 2.08, Ge46 2.38, Ge45 2.39, Ge50 2.45", "Cl82": "Si53 2.08"}, "loewdin_charges_e": {"Si53": 0.44, "Cl82": -0.24, "mean of all atoms": 0.03}, "gap_eV": {"r²SCAN+rVV10": 1.66, "HSE06-D3(BJ)": 2.05}, "band_edges_from_the_vacuum_eV": {"r²SCAN+rVV10": {"highest_filled": -5.24, "lowest_empty": -3.59}, "HSE06-D3(BJ)": {"highest_filled": -5.47, "lowest_empty": -3.41}}, "dipole_e_Å": -0.11}]}], "other_sorts_that_were_searched": [{"sort": "exchange of its Cl with the face's Ge–H", "equation": "Ge–H* + BCl₃ → Ge–BCl₂* + HCl", "outcome": "The potential ranked it behind those above, so DFT didn't follow it."}, {"sort": "exchange of its Cl with the face's Si–H", "equation": "Si–H* + BCl₃ → Si–BCl₂* + HCl", "outcome": "The potential ranked it behind those above, so DFT didn't follow it."}, {"sort": "scission of its B–Cl bond", "equation": "BCl₃ → BCl₂* + Cl*", "outcome": "The potential ranked it behind those above, so DFT didn't follow it."}], "rates": {"about": "Rates are by transition-state theory, from each named method's energies on r²SCAN+rVV10's structures, with a value for each temperature. The spread is the range of the methods' logarithms. rev-vdW-DF2 and optB88-vdW are close kin, so their agreement shows little. Gases are ideal, with their translation, rigid rotation, symmetry number and spin. Calculated vibrations are r²SCAN+rVV10's harmonic ones, of the whole molecule and of the surface's light atoms that it engages. A small imaginary one counts as real, and any under 50 cm⁻¹ is raised to that. Estimated vibrations come from a rule of ours, which turns a gas's rigid motions into soft vibrations and is fitted to calculated ones, so their prefactors are only typical ones. On 919 calculated states, most of them outside that fit, it misses the free energy's thermal part by 12% on average (about 13-fold in a rate at 280 °C), and by far more with bulky ligands, so it's shifted to match a like calculated state where there is one. Every site is taken to cover 0.2 nm², to match the calculated one, to ignore its neighbours and to trap each molecule that strikes it while it's empty. Desorption follows from that by detailed balance. “At once” marks a constant over kT/h, about 10¹³ s⁻¹, where this theory fails and no spread is given. A reaction's rate is how fast an unreacted site is converted for good, if that were its only reaction. A product can fall back until its by-product leaves, or until a further step uses it up, which is assumed to take a second. Only the time that a site spends unreacted is counted, so a rate can exceed that step's. The rate includes the wait for a molecule, so it can't exceed the collisions, and methods that all reach that limit may still differ on the barrier. Tunnelling, other conformers and a weakly bound molecule's free gliding are left out, so the spread isn't the whole error. These are single steps on an ideal face, and not rates of growth.", "celsius": [150, 250, 350, 450], "gas_pressure_Pa": 10, "log10_collisions_with_a_site_per_second": [4.4, 4.3, 4.3, 4.3], "the_whole_molecule": {"vibrations": "calculated", "entropy_of_adsorption_J_per_mol_K_at_250_C_and_1_bar": -138, "desorption": {"log10_rate_constant_per_second": {"r²SCAN+rVV10": ["at once", "at once", "at once", "at once"], "rev-vdW-DF2": ["at once", "at once", "at once", "at once"], "optB88-vdW": [12.1, 12.7, "at once", "at once"], "HSE06-D3(BJ)": [12.0, 12.7, 13.1, "at once"], "ωB97M-V": [12.4, 13.0, "at once", "at once"]}}, "log10_share_of_sites_taken_if_it_did_not_react": {"r²SCAN+rVV10": [-8.8, -9.3, -9.6, -9.8], "rev-vdW-DF2": [-9.0, -9.4, -9.7, -9.9], "optB88-vdW": [-7.7, -8.4, -8.8, -9.1], "HSE06-D3(BJ)": [-7.6, -8.3, -8.8, -9.1], "ωB97M-V": [-8.0, -8.6, -9.0, -9.3], "spread": [1.4, 1.1, 0.9, 0.8]}}, "reactions": [{"equation": "Ge–H* + BCl₃ → Ge–Cl* + BHCl₂", "vibrations": "calculated", "over_its_transition_state_from_the_bound_molecule": {"log10_prefactor_per_second_at_250_C": 11.7, "arrhenius_activation_energy_eV_at_250_C": {"r²SCAN+rVV10": 0.52, "rev-vdW-DF2": 0.4, "optB88-vdW": 0.39, "HSE06-D3(BJ)": 0.46, "ωB97M-V": 0.62}, "log10_rate_constant_per_second": {"r²SCAN+rVV10": [5.5, 6.7, 7.5, 8.1], "rev-vdW-DF2": [6.9, 7.8, 8.4, 8.9], "optB88-vdW": [7.0, 7.9, 8.5, 9.0], "HSE06-D3(BJ)": [6.2, 7.2, 8.0, 8.5], "ωB97M-V": [4.3, 5.7, 6.6, 7.3], "spread": [2.7, 2.2, 1.9, 1.7]}}, "log10_reverse_rate_constant_per_second": {"r²SCAN+rVV10": [6.2, 7.3, 8.2, 8.7], "rev-vdW-DF2": [7.1, 8.1, 8.8, 9.3], "optB88-vdW": [6.9, 8.0, 8.7, 9.2], "HSE06-D3(BJ)": [6.2, 7.4, 8.2, 8.8], "ωB97M-V": [4.6, 6.1, 7.1, 7.8], "spread": [2.5, 2.0, 1.7, 1.5]}, "desorption_of_its_by_product": "at once", "log10_chance_that_a_colliding_molecule_reacts_before_it_leaves": {"r²SCAN+rVV10": [-7.7, -6.9, -6.4, -6.0], "rev-vdW-DF2": [-6.5, -5.9, -5.6, -5.3], "optB88-vdW": [-5.1, -4.8, -4.6, -4.4], "HSE06-D3(BJ)": [-5.8, -5.4, -5.1, -4.9], "ωB97M-V": [-8.1, -7.3, -6.7, -6.2], "spread": [3.0, 2.5, 2.1, 1.8]}, "log10_rate_per_site_per_second_if_it_were_the_only_reaction": {"r²SCAN+rVV10": [-3.3, -2.6, -2.1, -1.7], "rev-vdW-DF2": [-2.1, -1.6, -1.3, -1.0], "optB88-vdW": [-0.7, -0.5, -0.3, -0.2], "HSE06-D3(BJ)": [-1.4, -1.1, -0.8, -0.6], "ωB97M-V": [-3.7, -2.9, -2.4, -2.0], "spread": [3.0, 2.4, 2.1, 1.8]}}, {"equation": "Si–H* + BCl₃ → Si–Cl* + BHCl₂", "vibrations": "calculated and estimated", "over_its_transition_state_from_the_bound_molecule": {"log10_prefactor_per_second_at_250_C": 11.6, "log10_rate_constant_per_second": {"r²SCAN+rVV10": [4.4, 5.8, 6.7, 7.4], "rev-vdW-DF2": [5.2, 6.4, 7.3, 7.8], "optB88-vdW": [4.9, 6.2, 7.1, 7.7], "HSE06-D3(BJ)": [5.1, 6.3, 7.2, 7.8], "ωB97M-V": [3.2, 4.8, 5.9, 6.7], "spread": [2.0, 1.6, 1.4, 1.1]}}, "log10_rate_per_site_per_second_if_it_were_the_only_reaction": {"r²SCAN+rVV10": [-4.5, -3.5, -2.9, -2.4], "rev-vdW-DF2": [-3.8, -3.0, -2.5, -2.0], "optB88-vdW": [-2.8, -2.2, -1.8, -1.5], "HSE06-D3(BJ)": [-2.5, -2.0, -1.6, -1.3], "ωB97M-V": [-4.8, -3.8, -3.1, -2.6], "spread": [2.3, 1.8, 1.5, 1.3]}}]}, "run_times": ["placing of the adsorbate's starts, by geometry alone: 2 s on 4 vCPUs (Intel Xeon).", "relaxations with a learned potential, and not DFT, 2 runs (84 atoms): 3 to 22 s each on one shared H100.", "anneals by molecular dynamics, and relaxations with a learned potential, and not DFT, 3 runs (80 to 84 atoms): 31 to 78 s each on one shared H100.", "search for poses with the learned potential PET-MAD-S 1.6.0 and D3 (84 atoms): 618 s on 16 vCPUs (AMD EPYC).", "r²SCAN+rVV10 relaxation, with the learned potential PET-MAD choosing the steps, 12 runs (80 to 84 atoms): 42 to 229 s each on 16 vCPUs (AMD EPYC, Intel Xeon).", "r²SCAN+rVV10 single point, with a search for lower electronic states, 13 runs (80 to 84 atoms): 65 to 393 s each on 16 vCPUs (AMD EPYC, Intel Xeon).", "r²SCAN+rVV10 relaxation of a molecule in the DFT code, with the learned potential PET-MAD choosing the steps, 3 runs (4 atoms): 21 to 36 s each on 8 vCPUs (AMD EPYC, Intel Xeon).", "r²SCAN+rVV10 single point of a molecule in the DFT code, with a search for lower electronic states, 3 runs (4 atoms): 16 to 45 s each on 8 vCPUs (AMD EPYC, Intel Xeon).", "search for the step's paths with the learned potential PET-MAD and D3(BJ), 5 runs (84 atoms): 734 to 3,481 s each on 16 vCPUs (AMD EPYC, Intel Xeon).", "first guesses at the step's saddles with the learned potential PET-MAD and D3(BJ), 5 runs (84 atoms): 168 to 457 s each on 16 vCPUs (AMD EPYC).", "searches for saddles and their ends with a learned potential, and not DFT, 14 runs (84 atoms): 4 to 274 s each on one shared H100.", "turning groups about their bonds, with no energies, 4 runs: 2 to 3 s each on 4 vCPUs (AMD EPYC).", "checks of the proposed structures with the learned potential PET-MAD and D3(BJ), 4 runs (84 atoms): 43 to 173 s each on 8 vCPUs (AMD EPYC, Intel Xeon).", "r²SCAN+rVV10 search for saddles and their ends in the DFT code, with the learned potential PET-MAD choosing the steps, 2 runs (84 atoms): 667 to 1,158 s each on 32 vCPUs (AMD EPYC).", "rev-vdW-DF2 single point of a molecule in the DFT code, with a search for lower electronic states, 3 runs (4 atoms): 25 to 42 s each on 8 vCPUs (Intel Xeon).", "optB88-vdW single point of a molecule in the DFT code, with a search for lower electronic states, 3 runs (4 atoms): 24 to 28 s each on 8 vCPUs (Intel Xeon).", "HSE06-D3(BJ) single point of a molecule in the DFT code, with a search for lower electronic states, 3 runs (4 atoms): 29 to 45 s each on 8 vCPUs (Intel Xeon).", "ωB97M-V single point of a molecule in the DFT code, with a search for lower electronic states, 3 runs (4 atoms): 31 to 116 s each on 8 vCPUs (AMD EPYC, Intel Xeon).", "rev-vdW-DF2 single point, with a search for lower electronic states, 2 runs (80 to 84 atoms): 60 to 192 s each on 16 vCPUs (AMD EPYC, Intel Xeon).", "optB88-vdW single point, with a search for lower electronic states, 2 runs (80 to 84 atoms): 61 to 92 s each on 16 vCPUs (AMD EPYC, Intel Xeon).", "HSE06-D3(BJ) single point, with a search for lower electronic states, 2 runs (80 to 84 atoms): 324 to 1,146 s each on 16 vCPUs (AMD EPYC, Intel Xeon).", "ωB97M-V single point, with a search for lower electronic states, 2 runs (80 to 84 atoms): 1,348 to 3,361 s each on 16 vCPUs (AMD EPYC, Intel Xeon).", "rev-vdW-DF2 single points on 4 structures in the DFT code, with a search for lower electronic states, 2 runs (84 atoms): 227 to 310 s each on 16 vCPUs (AMD EPYC).", "optB88-vdW single points on 4 structures in the DFT code, with a search for lower electronic states, 2 runs (84 atoms): 430 to 879 s each on 16 vCPUs (Intel Xeon).", "HSE06-D3(BJ) single points on 4 structures in the DFT code, with a search for lower electronic states, 2 runs (84 atoms): 1,883 to 4,579 s each on 16 vCPUs (AMD EPYC, Intel Xeon).", "ωB97M-V single points on 4 structures in the DFT code, with a search for lower electronic states, 2 runs (84 atoms): 6,253 to 18,787 s each on 16 vCPUs (AMD EPYC, Intel Xeon).", "r²SCAN+rVV10 force constants by finite differences in the DFT code, 8 runs (80 to 84 atoms): 80 to 1,613 s each on 16 vCPUs (AMD EPYC, Intel Xeon).", "r²SCAN+rVV10 force constants by finite differences in the DFT code, 2 runs (4 atoms): 57 to 150 s each on 8 vCPUs (AMD EPYC, Intel Xeon)."]}